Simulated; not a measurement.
{"formula": "SrAgBiSe3", "space_group": "P2_1/m", "property": "spin–orbit splittings at the band edges", "method": {"name": "r²SCAN with spin–orbit coupling", "program": "dft", "known_error": "In our tests on 11 semiconductors with no atom heavier than tellurium, r²SCAN's split-off energies were typically 5% under the measured ones (in Carrier and Wei, arXiv:cond-mat/0403409), while its gaps are usually too narrow, and its spin splittings have had only one test against measurement (Sakano et al., arXiv:1205.3005)."}, "notes": ["The bands, and so the gap, were made self-consistent with spin–orbit coupling, with no atom moved.", "The crystal has an inversion, which with time reversal keeps every level twofold, so no band's spins are split.", "Coordinates of k are in the reciprocal axes of the conventional cell.", "The remaining notes are on the crystal's structure and ground state.", "r²SCAN+rVV10 puts Cu's and Ag's filled d levels too high, so such a compound's gap is typically 0.6 to 1.1 eV too narrow, and can close.", "With spin–orbit coupling a gap in r²SCAN+rVV10 is usually too narrow, so it needn't be nearer the real one than the gap without."], "structure": {"cell": {"a": 8.529, "b": 4.209, "c": 9.273, "beta": 103.56}, "sites": [["Ag", "2e", 0.0853, 0.25, 0.0844], ["Sr", "2e", 0.1922, 0.25, 0.746], ["Bi", "2e", 0.6749, 0.25, 0.6599], ["Se", "2e", 0.0954, 0.25, 0.3795], ["Se", "2e", 0.5682, 0.25, 0.34], ["Se", "2e", 0.7475, 0.25, 0.9915]], "relaxed_in": "r²SCAN+rVV10", "starting_structure": "a calculated one from the Alexandria database"}, "values": {"r²SCAN_gap_without_the_coupling_eV": 1.22, "r²SCAN_gap_with_the_coupling_eV": 0.61, "valence_top_at": "near k = (0, 0, 0.25)", "conduction_bottom_at": "zone-boundary point k = (0.5, 0, −0.5)", "valence_spin_splitting_meV": 0, "valence_spin_splitting_coefficient_α_eV_Å": 0, "conduction_spin_splitting_meV": 0, "conduction_spin_splitting_coefficient_α_eV_Å": 0}, "ground_state": {"method": "r²SCAN+rVV10", "program": "dft", "energy_above_hull_meV_per_atom": 31, "magnetic_order": "none"}, "notes_on_the_results": {"notes": ["Without the coupling, neither edge is a threefold level that lies clear of the other bands, so no split-off energy is given."]}, "run_times": {"this_property": ["r²SCAN single point, 2 runs (12 atoms): 12 s (30 k-points) and 27 s (120 k-points) on 4 vCPUs (AMD EPYC).", "r²SCAN single point with band energies (12 atoms, 30 k-points, bands at 89 k-points): 13 s on 16 vCPUs (AMD EPYC).", "r²SCAN single point with band energies (12 atoms, 30 k-points, bands at 20 k-points): 19 s on 4 vCPUs (AMD EPYC).", "r²SCAN+SOC single point with band energies (12 atoms, 30 k-points, with a search for the band edges over many further k-points): 19 s on 16 vCPUs (AMD EPYC).", "Together these used 12 vCPU-minutes."]}}